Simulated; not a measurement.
{"formula": "NbW6Mo", "space_group": "Cmmm", "property": "electric field gradients and quadrupole couplings", "method": {"name": "r²SCAN", "program": "dft", "known_error": "In our tests on 74 crystals, 83 quadrupole couplings of various elements lay typically 10% from the measured ones, and within 25% four times in five, though small ones can be far off."}, "notes": ["The gradients are for atoms at rest. Vzz is the tensor's principal value of largest size. A coupling is the size of eQVzz/h, for the isotope's tabulated quadrupole moment Q (Stone, IAEA, INDC(NDS)-0833, 2021). A site's number counts its element's sites in the structure's order.", "Spin–orbit coupling is left out, which can move the gradients at and beside W. In our tests it moved some heavy elements' by next to nothing, and Bi's in Bi₂Se₃ by over half.", "We haven't compared a gradient at W1, W2 and W3 with measurement, so the known error doesn't cover it."], "caution": "Some of these results are doubtful; see the notes after them.", "values": {"sites": {"Nb": {"Vzz_1e21_V_per_m2": 0.99, "asymmetry": 0.27, "Vzz_axis": "along a", "isotope": "93Nb", "quadrupole_coupling_size_MHz": 7.69, "highest_NQR_line_MHz": 1.27}, "W1": {"Vzz_1e21_V_per_m2": 7.0, "asymmetry": 0.75}, "W2": {"Vzz_1e21_V_per_m2": -5.8, "asymmetry": 1.0}, "W3": {"Vzz_1e21_V_per_m2": 1.81, "asymmetry": 0.0}, "Mo": {"Vzz_1e21_V_per_m2": -2.31, "asymmetry": 0.07, "isotope": "95Mo", "quadrupole_coupling_size_MHz": 1.23, "highest_NQR_line_MHz": 0.369}}}, "structure": {"cell": {"a": 6.364, "b": 8.991, "c": 4.499}, "sites": [["Nb", "2a", 0, 0, 0], ["W", "4e", 0.25, 0.25, 0], ["W", "4h", 0.2522, 0, 0.5], ["W", "4j", 0, 0.2497, 0.5], ["Mo", "2b", 0.5, 0, 0]], "relaxed_in": "r²SCAN", "starting_structure": "a calculated one from the Alexandria database"}, "ground_state": {"method": "r²SCAN", "program": "dft", "energy_above_hull_meV_per_atom": 14, "magnetic_order": "none"}, "notes_on_the_results": {"notes": ["By Löwdin's projections, Nb's d orbitals hold 4.39 electrons, and dxy + dx²−y² − (dxz + dyz)/2 − dz² is −0.01, with z along the axis of Vzz. These counts move charge from anions to cations, so they compare only between sites with like neighbours, and to about 0.03 electron. A positive imbalance makes Vzz more positive, but uneven p orbitals, which aren't counted, often outweigh it.", "At W1, W2, W3 and Mo, a coarser mesh of k-points may change the gradient by up to a quarter, or by 0.04 × 10²¹ V/m² where it is small.", "Where the asymmetry is near 1, Vzz's sign and axis say little."]}, "run_times": {"this_property": ["r²SCAN single point with electric field gradients, 2 runs (8 atoms): 15 s (3,042 k-points) and 41 s (1,400 k-points) on 16 vCPUs (AMD EPYC).", "r²SCAN single point (8 atoms, 672 k-points): 49 s on 4 vCPUs (Intel Xeon).", "Together these used 18 vCPU-minutes."]}}